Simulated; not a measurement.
{"step": "H in the O vacancy → the vacancy + H on a nearby anion, in a cell of charge +1", "site": "a vacancy of O", "place": "6.0 Å into the β-Ga₂O₃ from interface 1, β-Ga₂O₃(-201) under amorphous Al₂O₃", "stack": "amorphous Al₂O₃ on β-Ga₂O₃(-201)", "series": ["the reactions of one O vacancy (at O65, a vacancy of O) in a stack of amorphous Al₂O₃ on β-Ga₂O₃(-201), by the reagent", "the step H in the O vacancy → the vacancy + H on a nearby anion, in a cell of charge +1, at the O vacancy of β-Ga₂O₃ in a stack of amorphous Al₂O₃ on β-Ga₂O₃(-201), by its depth at interface 1, β-Ga₂O₃(-201) under amorphous Al₂O₃"], "model": "The clean cell has 270 atoms and is 10.6 × 10.6 Å in the plane. It repeats 14 Å of β-Ga₂O₃ and 11 Å of amorphous Al₂O₃, with no vacuum. The periodic stack has 14 Å of β-Ga₂O₃(-201), at its own lattice, and 11 Å of amorphous Al₂O₃, with two abrupt interfaces and no hydrogen. The glass was melted and quenched between the crystal's faces, with springs to keep the crystal whole, on the learned potential NEP89, and then annealed on the learned potential PET-MAD, while a restraint kept the layers from polarising along the normal. This one was chosen from 8 that r²SCAN relaxed, by their energies, gaps, built-in fields and odd coordinations. r²SCAN aged it by keeping whichever of 350 local disturbances lowered it, and relaxed its atoms and its period. It keeps a mean in-plane tension of 4 GPa, the interfaces' own included. It is one model of many possible local structures. The Al₂O₃ has partly ordered, following the crystal, with its O in five planes, so it is no true glass, though its band edges are taken as the glass's.", "method": "Plane-wave PAW DFT in our DFT code, with waves that fade out about a cutoff of 510 eV and end at 561, the one k-point (¼, ¼, ¼) and 0.01 eV of Gaussian smearing. A model of springs sketched routes for this step, with its possible partners and the sides from which they meet. A learned potential followed those, and proposed 4 routes. The meta-GGA r²SCAN took a single point at each one's top, and relaxed the ends of the lowest 2, with all atoms free in a fixed lattice. It ran a climbing-image nudged elastic band of five inner images on 2 of them, and the one with about the lowest top is given, with a preference for the named bonds and for low ends. The screened hybrid HSE06 then relaxed that route's ends and band again. The values in the double range-separated hybrid HISS are single points on HSE06's structures. A charge's periodic images are removed by this study's own solution of Komsa and Pasquarello's model for layered dielectrics. A band edge is the bulk's in the same functional, lined up by the potential in its layer. Every functional's start, top and end were solved with a search for lower electronic states. This is one step at one site of one model, and another mechanism can be lower. The energies have no vibrations, tunnelling or temperature.", "known_errors": "Against 10 measured activation energies of H₂'s reaction with dangling bonds and of the H's loss, with zero-point terms, HSE06 was 0.35 eV off on average (16% of their size). That missed our marks, but beat predicting no change between like cases. The others' mean misses were: HISS 0.36 eV (17%), r²SCAN 0.39 eV (18%). At the Si and Ge of a channel, its barriers counted from H₂ in the gas were on average 0.33 eV too low (21%), and its energies to free an H atom 0.48 eV too high (18%). Some of the measured barriers count from H₂ dissolved in the oxide, which could move that first error by 0.1 eV (6%) either way. Those are all in Si, SiGe, SiC or SiO₂, and no other material's, passivant's or step's energy was checked. In 162 cases drawn at random, a wider search from another seed found a top over 0.1 eV lower in r²SCAN for 11, by up to 1.05 eV (65% of its barrier). In 124 cases, VASP's r²SCAN barrier on the same structures differed by 0.01 eV on average (0.9%).", "conventions": "The reaction energy is the end's less the start's. Each is this route's own local minimum, with the reactants or the products side by side, and their lowest form can lie well under it. Atoms keep their numbers in the clean stack, but for added ones and the site's own H, which follow those, and z runs across the layers. Each near atom is given in one periodic image, so a bond may cross the cell's edge. An IAO charge is an atom's charge in our DFT code's intrinsic atomic orbitals. This thin cell's gap is wider than the bulk's, so it can hold a carrier on atoms that it would leave in a thick layer.", "bonds_in_HSE06": {"broken": ["Ga42–H271"], "formed": ["O79–H271"]}, "barrier_eV": {"HSE06": 1.83, "HISS": 2.09, "r²SCAN": 1.8}, "reverse_barrier_eV": {"HSE06": 0.75, "HISS": 0.79, "r²SCAN": 0.66}, "reaction_energy_eV": {"HSE06": 1.09, "HISS": 1.3, "r²SCAN": 1.14}, "agreement_of_the_functionals": {"spread_of_the_barrier": "0.29 eV, or 16% of HSE06's barrier", "all_give_the_reaction_energy_one_sign": true}, "paths": {"HSE06": {"distance_along_it_angstrom": [0.0, 0.57, 1.11, 1.69, 2.12, 2.46, 2.92], "uncorrected_energy_eV": [0.0, 0.23, 0.91, 1.84, 1.39, 1.19, 1.09], "lengths_angstrom": {"Ga33–H271": [2.22, 2.06, 2.02, 2.04, 2.18, 2.34, 2.52], "Ga42–H271": [1.65, 1.62, 1.59, 1.83, 2.11, 2.25, 2.4], "O79–H271": [2.77, 2.37, 1.92, 1.29, 1.0, 0.97, 0.97]}}, "r²SCAN": {"distance_along_it_angstrom": [0.0, 0.55, 1.15, 1.7, 2.14, 2.53, 2.92], "uncorrected_energy_eV": [0.0, 0.21, 0.97, 1.8, 1.41, 1.21, 1.14], "lengths_angstrom": {"Ga33–H271": [2.21, 2.04, 2.01, 2.05, 2.2, 2.38, 2.52], "Ga42–H271": [1.64, 1.61, 1.59, 1.82, 2.11, 2.27, 2.4], "O79–H271": [2.76, 2.39, 1.89, 1.29, 1.0, 0.98, 0.98]}}}, "hydrogen's_vibrations_in_r²SCAN": {"moving_atoms_with_all_others_held": ["H271"], "harmonic_modes_per_cm": {"start": [757, 797, 1577], "top": ["1236i", 1047, 1278], "end": [609, 1004, 3413]}, "zero_point_energy_to_add_eV": {"barrier": {"H": -0.05, "D": -0.035}, "reverse_barrier": {"H": -0.167, "D": -0.118}, "reaction_energy": {"H": 0.117, "D": 0.083}}}, "rates": {"about": "Estimates as (kT/h) exp(−barrier/kT), with any zero-point term above, and with no entropy or tunnelling. They are for atoms that already lie as at that end, so the supply of a reactant isn't in them. A barrier under 0.15 eV has none, nor has a path with no top between its ends, or an end that is held or that lies over a dip. The isotope ratio is from the harmonic partition functions of the modes above. An error of 0.1 eV is a factor of 18 at 125 °C, and of 6 at 400 °C.", "forward at 125 °C": {"log10_per_second": {"HSE06": -9.6, "HISS": -12.9, "r²SCAN": -9.2}, "spread_in_decades": 3.7, "rate_over_that_with_D_for_every_moving_H": 1.7}, "forward at 400 °C": {"log10_per_second": {"HSE06": -0.2, "HISS": -2.1, "r²SCAN": 0.0}, "spread_in_decades": 2.1, "rate_over_that_with_D_for_every_moving_H": 1.5}, "reverse at 125 °C": {"log10_per_second": {"HSE06": 5.5, "HISS": 5.0, "r²SCAN": 6.7}, "spread_in_decades": 1.7, "rate_over_that_with_D_for_every_moving_H": 4.6}, "reverse at 400 °C": {"log10_per_second": {"HSE06": 8.8, "HISS": 8.5, "r²SCAN": 9.5}, "spread_in_decades": 1.0, "rate_over_that_with_D_for_every_moving_H": 2.6}}, "electrons_in_HSE06": {"gap of β-Ga₂O₃, eV": 4.19, "start": {"iao_charges": {"H271": -0.2, "Ga42": 1.0, "Ga33": 1.1, "Ga27": 1.11, "Ga26": 1.11, "O79": -0.76}}, "top": {"iao_charges": {"H271": 0.18, "Ga42": 0.69, "Ga33": 1.07, "Ga27": 1.1, "Ga26": 1.08, "O79": -0.71}, "localised orbitals over the valence edge of β-Ga₂O₃": [{"eV": 1.45, "spin": "both", "filling": 1.0, "largest_shares": {"H271": 0.22, "Ga42": 0.18, "O79": 0.13, "O105": 0.07}}, {"eV": 5.4, "spin": "both", "filling": 0.0, "largest_shares": {"Ga27": 0.06, "H271": 0.04, "Ga26": 0.04, "Ga42": 0.03}}]}, "end": {"iao_charges": {"H271": 0.38, "Ga42": 0.64, "Ga33": 0.98, "Ga27": 1.07, "Ga26": 1.06, "O79": -0.66}, "localised orbitals over the valence edge of β-Ga₂O₃": [{"eV": 1.6, "spin": "both", "filling": 1.0, "largest_shares": {"Ga42": 0.29, "Ga33": 0.1, "O99": 0.06, "Ga26": 0.05}}, {"eV": 5.64, "spin": "both", "filling": 0.0, "largest_shares": {"Ga33": 0.1, "Ga26": 0.04, "Ga27": 0.03, "Ga42": 0.03}}]}}, "ends_in_HSE06": {"start": [{"atom": "H271", "bonds_angstrom": {"Ga42": 1.654}}, {"atom": "Ga42", "bonds_angstrom": {"H271": 1.654, "O105": 1.825, "O99": 1.83, "O92": 1.832}, "bond_angles_degrees": [104.4, 105.1, 109.0, 109.4, 111.4, 117.5]}, {"atom": "Ga33", "bonds_angstrom": {"O86": 1.871, "O76": 1.905, "O79": 1.935, "O70": 2.007, "O62": 2.087}}, {"atom": "Ga27", "bonds_angstrom": {"O74": 1.867, "O83": 1.918, "O75": 1.921, "O62": 1.975, "O66": 2.053}}, {"atom": "Ga26", "bonds_angstrom": {"O71": 1.865, "O84": 1.904, "O75": 1.933, "O70": 1.978, "O63": 2.06}}, {"atom": "O79", "bonds_angstrom": {"Ga38": 1.85, "Ga33": 1.935, "Ga32": 1.938}, "bond_angles_degrees": [104.2, 120.2, 121.7]}], "end": [{"atom": "H271", "bonds_angstrom": {"O79": 0.972}}, {"atom": "Ga42", "bonds_angstrom": {"O92": 1.882, "O99": 1.904, "O105": 1.95}, "bond_angles_degrees": [97.9, 101.3, 103.1]}, {"atom": "Ga33", "bonds_angstrom": {"O76": 1.906, "O86": 1.922, "O70": 1.998, "O62": 1.998, "O79": 2.19}}, {"atom": "Ga27", "bonds_angstrom": {"O74": 1.888, "O83": 1.919, "O75": 1.926, "O62": 1.991, "O66": 2.047}}, {"atom": "Ga26", "bonds_angstrom": {"O71": 1.898, "O84": 1.902, "O75": 1.944, "O70": 2.014, "O63": 2.064}}, {"atom": "O79", "bonds_angstrom": {"H271": 0.972, "Ga38": 1.936, "Ga32": 2.11, "Ga33": 2.19}, "bond_angles_degrees": [96.7, 98.2, 99.0, 112.9, 123.6, 124.1]}]}, "near_atoms_in_HSE06_angstrom": {"start": {"H271": [0.17, -1.5, -0.26], "O79": [-0.36, 1.2, -0.51], "Ga42": [0.11, -1.42, 1.4], "Ga33": [-1.05, -0.24, -1.61], "O105": [-1.04, -0.22, 2.13], "O63": [2.42, 0.53, -0.5], "O70": [0.77, -0.07, -2.44], "Ga32": [1.21, 1.81, -1.46], "O76": [-2.47, -0.9, -0.53], "Ga41": [2.3, 0.68, 1.38], "O99": [1.82, -1.0, 1.91], "Ga38": [-1.49, 2.42, 0.31], "Ga26": [2.16, -1.19, -1.59], "O103": [1.14, 1.89, 2.13], "Ga47": [-0.42, 1.32, 3.17], "O86": [-2.04, 0.77, -2.83], "O62": [-1.28, -2.09, -2.55], "O92": [-0.35, -3.11, 1.92], "O89": [-3.16, 1.95, -0.3], "O112": [-1.6, 2.55, 2.16], "O84": [3.04, -2.25, -0.27], "Ga27": [-0.19, -3.45, -1.62], "O82": [0.17, 2.82, -2.74], "O75": [1.4, -2.75, -2.44], "O87": [-1.0, 4.08, -0.3], "O66": [-1.92, -3.68, -0.53], "O83": [0.83, -4.36, -0.28]}, "top, those over 0.1 Å from the start": {"H271": [0.0, 0.0, 0.0], "Ga42": [0.13, -1.34, 1.23], "Ga33": [-1.08, -0.35, -1.7]}, "end, those over 0.1 Å from the start": {"H271": [-0.18, 0.83, 0.46], "O79": [-0.41, 1.3, -0.36], "Ga42": [0.15, -1.47, 1.06], "Ga33": [-1.0, -0.44, -1.56], "O105": [-0.97, -0.21, 2.04], "Ga38": [-1.65, 2.59, 0.36], "Ga26": [2.09, -1.2, -1.5], "O86": [-1.99, 0.72, -2.73]}}, "other_routes_in_r²SCAN": ["Its top lies 0.00 eV over the given one's."], "run_times": ["r²SCAN relaxation in our DFT code (270 atoms): 60 s on 16 vCPUs (AMD EPYC).", "r²SCAN single point with a search for lower states in our DFT code, 4 runs (270 atoms): 108 to 178 s each on 16 vCPUs (AMD EPYC, Intel Xeon).", "sketches of the reaction's routes from a model of springs: 4 s on 2 vCPUs (AMD EPYC).", "searches for saddles and their ends with a learned potential, and not DFT (270 atoms): 54 s on one shared H100.", "r²SCAN single point in our DFT code, 4 runs (270 atoms): 37 to 82 s each on 16 vCPUs (AMD EPYC, Intel Xeon).", "r²SCAN relaxation of a reaction's end in our DFT code, 4 runs (270 atoms): 58 to 158 s each on 16 vCPUs (AMD EPYC, Intel Xeon).", "r²SCAN elastic band in our DFT code, 2 runs (270 atoms): 412 to 898 s each on 16 vCPUs (AMD EPYC, Intel Xeon).", "HSE06 relaxation in our DFT code (270 atoms): 278 s on 16 vCPUs (AMD EPYC).", "HSE06 single point with a search for lower states in our DFT code, 4 runs (270 atoms): 558 to 2,227 s each on 32 vCPUs (AMD EPYC, AMD EPYC 9755, Intel Xeon).", "HSE06 relaxation of a reaction's end in our DFT code, 2 runs (270 atoms): 224 to 264 s each on 16 vCPUs (AMD EPYC).", "HSE06 elastic band in our DFT code (270 atoms): 4,070 s on 32 vCPUs (AMD EPYC 9755).", "HISS single point with a search for lower states in our DFT code, 4 runs (270 atoms): 734 to 1,279 s each on 32 vCPUs (AMD EPYC, Intel Xeon).", "r²SCAN displacements of hydrogen in our DFT code, 3 runs (270 atoms): 156 to 174 s each on 16 vCPUs (AMD EPYC)."]}